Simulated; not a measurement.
{"formula": "Cu3Zn7", "space_group": "C2/m", "property": "Bader charges", "method": {"name": "r²SCAN, with Bader's analysis of the density", "program": "our DFT code", "known_error": "In our tests on over 100 crystals, our DFT code's and VASP's mean charges of an element differed by 0.01 e in the median, and by about 0.3 e at most, in perchlorates, where our DFT code's match a calculation with all the electrons."}, "notes": ["A Bader charge is not an oxidation state: in a salt it's usually smaller, and in an alloy it also counts how the atoms share the space.", "Our own script averages the atoms' charges, and gives any maximum of the density on a bond between two like atoms of a non-metal or metalloid to those atoms.", "Electrons between the atoms, as in an electride, count as an atom's unless the density has a maximum there."], "structure": {"cell": {"a": 13.466, "b": 3.757, "c": 5.248, "beta": 102.57}, "sites": [["Cu", "2a", 0, 0, 0], ["Cu", "4i", 0.199, 0, 0.6018], ["Zn", "2c", 0, 0, 0.5], ["Zn", "4i", 0.201, 0, 0.1083], ["Zn", "4i", 0.3968, 0, 0.695], ["Zn", "4i", 0.4, 0, 0.197]], "relaxed_in": "r²SCAN", "starting_structure": "a calculated one from the Alexandria database"}, "values": {"mean_charges_e": {"Cu": -0.18, "Zn": 0.08}, "mean_basin_volumes_Å3": {"Cu": 13.0, "Zn": 12.9}}, "ground_state": {"method": "r²SCAN", "program": "our DFT code", "energy_above_hull_meV_per_atom": 43, "magnetic_order": "none"}, "run_times": {"this_property": ["Our DFT code, r²SCAN single point with Bader charges (10 atoms, 800 k-points): 21 s on 16 vCPUs (AMD EPYC)."]}}